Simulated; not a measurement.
{"formula": "SrSb2F12", "space_group": "P-1", "property": "doping limits", "method": {"name": "r²SCAN+rVV10 supercells of the charged native defects, at one k-point, corrected for their size, and set against HSE06's band edges", "program": "VASP 6.6.1, with our DFT code for the band edges and the permittivity, and pydefect 0.10.1 for the correction", "known_error": "Where two crystals' limits differed by 0.75 eV or more, the one with the lower value had reached the higher measured carrier density in 26 of 26 p-type pairs, mostly against three oxides, and 36 of 47 n-type ones, and in wide gaps the limits can be too hopeful by 0.7 eV or more."}, "notes": ["A limit is the Fermi level at which the first of these native defects costs nothing, and says nothing of whether a dopant dissolves or is shallow. The growth may be as rich in F as the element is at 0 K, and isn't limited by the hot gas.", "The remaining notes are on the crystal's structure and ground state.", "The gap of a halide in r²SCAN+rVV10 is typically 25 to 35% too narrow, by our tests."], "caution": "Some of these results are doubtful; see the notes after them.", "structure": {"cell": {"a": 4.785, "b": 4.815, "c": 8.762, "alpha": 100.92, "beta": 91.37, "gamma": 97.77}, "sites": [["Sr", "1a", 0, 0, 0], ["Sb", "2i", 0.4113, 0.3062, 0.7246], ["F", "2i", 0.1704, 0.9541, 0.717], ["F", "2i", 0.1295, 0.4531, 0.8615], ["F", "2i", 0.2404, 0.4049, 0.555], ["F", "2i", 0.3559, 0.3358, 0.2115], ["F", "2i", 0.3041, 0.8594, 0.3832], ["F", "2i", 0.4425, 0.7946, 0.0872]], "relaxed_in": "r²SCAN+rVV10", "starting_structure": "a guess, made by putting other elements into another crystal's structure, and relaxing or resizing it with learned potentials"}, "values": {"host_band_gap_eV": 7.24, "p_type_limit_above_valence_band_eV": null, "n_type_limit_below_conduction_band_eV": 1.43, "growth_for_these_limits": "the best for each doping", "are_only_lower_bounds": true}, "ground_state": {"method": "r²SCAN+rVV10", "program": "our DFT code", "energy_above_hull_meV_per_atom": 0, "magnetic_order": "none"}, "notes_on_the_results": {"notes": ["The limits are from vacancies of Sr, Sb and F; the vacancy of a whole SbF₆ ion; interstitial Sr, Sb and F; the antisites F on Sr, F on Sb, Sr on F, Sb on F, Sb on Sr and Sr on Sb. Of the sites of F, only three were calculated. Net charges are in brackets, with any spin. With its electrons paired, each is taken at its usual charges, or, if it has none, at growing charges of both signs, up to one that is too great for it, and beyond 4 only as far as its ions' full charges lead. Unpaired electrons are tried where one of those states has a level for them. A listed state needn't be the defect's stable one anywhere in the gap, and at a high charge may include carriers that the host traps beside it. No molecular ion was calculated as an interstitial. The supercell has 60 atoms, and its images lie 9.6 Å apart. There, at one mean-value k-point, away from Γ, VASP relaxed 110 defect structures with PBEsol, and then, with r²SCAN+rVV10, each defect's best at each charge that it held. A relaxation stops, often at its first step in the second functional, once it is predicted to gain under 4 meV more in the first or 8 meV in the second, and that gain is counted. One that runs out of steps may have up to 50 meV left. The size correction (after Kumagai and Oba) uses a static permittivity of 5.1 to 7.5 by axis.", "Aligned by the mean electrostatic potential, HSE06's valence-band top lies 1.13 eV below r²SCAN+rVV10's, and its conduction-band bottom 0.50 eV above r²SCAN+rVV10's, whose gap is 5.61 eV with the supercell's settings. These values leave out spin–orbit coupling, which hardly changes the ground state's gap. The chemical potentials are bounded by the crystal's competing phases, calculated in our DFT code with r²SCAN+rVV10 at 0 K. Any lower form of its own formula is ignored.", "p-type limit: not settled, since the whole cell rearranged around F on Sb (4+), which might pin first. The structures that did settle put it at 0.40 eV or more, counted from the valence-band top into the gap. With the Fermi level at that value, interstitial F (+) and interstitial Sr (2+) cost nothing. This is with chemical potentials, counted from the elements at 0 K, of −14.36 eV for Sr, −14.47 eV for Sb and −0.03 eV for F, in equilibrium with solid SbF₅ (structure by analogy). The limit depends on how stable solid SbF₅ really is, for which only a predicted structure was used.", "In that growth, with the Fermi level at the valence-band top, the formation energies, in the order in which the donors would pin it, are −0.40 eV for interstitial F (+), −0.80 eV for interstitial Sr (2+), −0.34 eV for the F vacancy (+), −0.15 eV for the SbF₆ vacancy (+), 0.01 eV for Sb on Sr (3+), 0.14 eV for F on Sb (3+, spin 1/2), 0.35 eV for F on Sb (2+, spin 1), 2.77 eV for interstitial Sb (4+, spin 1/2), 3.19 eV for Sb on F (4+), 2.92 eV for interstitial Sb (3+), 2.22 eV for Sb on Sr (2+, spin 1/2), 1.30 eV for F on Sb (+, spin 3/2), 2.97 eV for Sr on F (2+, spin 1/2), 6.05 eV for Sb on F (3+, spin 1/2), 3.25 eV for Sb on Sr (+), 6.83 eV for interstitial Sb (2+, spin 1/2), 9.01 eV for Sb on F (2+), 4.70 eV for interstitial Sr (+, spin 1/2), 6.26 eV for Sr on F (+) and 12.61 eV for Sb on F (+, spin 1/2). For interstitial Sb (5+), Sr on F (3+), Sb on F (6+) and Sb on F (5+) there is only a rough estimate from PBEsol, by which each would pin the Fermi level later. Interstitial F (+) has 2 F at 1.65 to 1.71 Å.", "n-type limit: 1.43 eV, counted from the conduction-band bottom into the gap. With the Fermi level there, the Sr vacancy (2−) costs nothing. This is in the growth that favours n-type doping most, with chemical potentials, counted from the elements at 0 K, of −7.82 eV for Sr, −2.38 eV for Sb and −2.59 eV for F, in equilibrium with solid SrSbF₇ (structure by analogy) and solid SrSbF₅ from the Materials Project. The limit depends on how stable solid SrSbF₇ really is, for which only a predicted structure was used.", "In that growth, with the Fermi level at the conduction-band bottom, the formation energies, in the order in which the acceptors would pin it, are −2.86 eV for the Sr vacancy (2−), −1.32 eV for the F vacancy (−), −1.84 eV for F on Sr (3−), −1.33 eV for Sr on Sb (3−), −0.07 eV for interstitial F (−), 0.70 eV for F on Sr (2−, spin 1/2), 1.41 eV for Sr on Sb (2−, spin 1/2), 1.13 eV for Sr on F (−), 5.26 eV for F on Sb (4−), 7.02 eV for F on Sb (3−, spin 1/2), 5.39 eV for F on Sr (−), 11.08 eV for F on Sb (2−, spin 1) and 13.68 eV for F on Sb (−, spin 3/2). For the Sb vacancy (5−), F on Sb (6−), Sr on F (3−), Sb on F (2−) and Sb on F (4−) there is only a rough estimate from PBEsol, by which each would pin the Fermi level later. Around the Sr vacancy (2−), its 12 nearest F (at first 2.61 to 2.89 Å away) move about 0.1 Å outwards.", "HSE06 often falls short in a gap this wide. DD-RSH-CAM, a hybrid whose exact exchange follows the crystal's screening in r²SCAN, puts the band edges 11.5 eV apart, by our DFT code and without spin–orbit coupling. With its edges in place of HSE06's, the same defects would give an n-type limit of 2.64 eV. That can't be trusted across so large a difference, but the limits from HSE06 are probably too hopeful.", "F on Sr (+) is left out, since it doesn't hold that charge here, and takes electrons from the valence band or from distant atoms. Whether a defect holds a charge was tested only in PBEsol or r²SCAN, so a state that is left out might be held with the Fermi level between r²SCAN's band edge and HSE06's. One of the runs for each of F on Sb (2+, spin 1) and F on Sb (2−, spin 1) gave no usable energy, so a cheaper form may have been missed.", "The remaining notes are on the crystal's structure and ground state.", "The crystal's relaxation moved far from the starting structure."]}, "run_times": {"this_property": ["Our DFT code, r²SCAN single point (15 atoms, 48 k-points): 12 s on 4 vCPUs (AMD EPYC).", "Our DFT code, r²SCAN single point (15 atoms, 216 k-points): 10 s on 16 vCPUs (AMD EPYC).", "Our DFT code, r²SCAN single point with band energies (15 atoms, 48 k-points, bands at 175 k-points): 14 s on 16 vCPUs (AMD EPYC).", "Our DFT code, r²SCAN single point with band energies (15 atoms, 48 k-points, bands at 15 k-points): 13 s on 4 vCPUs (AMD EPYC).", "Our DFT code, HSE06 single point with band energies (15 atoms, 32 k-points, bands at 3 k-points): 63 s on 16 vCPUs (AMD EPYC).", "Our DFT code, r²SCAN single point with band energies (15 atoms, 96 k-points, bands at 4 k-points): 14 s on 4 vCPUs (AMD EPYC).", "Our DFT code, r²SCAN DFPT Γ-point phonons, permittivity and Born charges with their ground state (15 atoms, 48 k-points, further k-points of its own for the field's response): 33 s on 16 vCPUs (Intel Xeon).", "pydefect, finite-size charge corrections, 145 runs: 2 to 3 s each on 4 vCPUs, summing to 5.1 min.", "Our DFT code, r²SCAN DFPT permittivity and Born charges with their ground state (15 atoms, 48 k-points, further k-points of its own for the field's response): 15 s on 16 vCPUs (AMD EPYC).", "Our DFT code, RPA@r²SCAN dielectric matrix at one q-point with its ground state (15 atoms, 4 k-points, 818 empty bands, 150 eV screening cutoff): 12 s on 16 vCPUs (AMD EPYC).", "Our DFT code, DD-RSH-CAM single point (15 atoms, 32 k-points): 45 s on 16 vCPUs (AMD EPYC).", "Our DFT code, DD-RSH-CAM's screened stand-in single point with band energies (15 atoms, 32 k-points, bands at 3 k-points): 62 s on 16 vCPUs (AMD EPYC).", "Its runs, timed or not, include those on the perfect crystal, and any on an element, but not those behind its hull of competing phases."]}}